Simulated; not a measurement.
{"formula": "InN", "space_group": "P6_3mc", "property": "the optical frequencies, with the atoms that move in each", "method": {"name": "lattice dynamics at Γ, starting from the crystal as relaxed in RPBE", "program": "our DFT code", "run_in": "RPBE", "as_run": ["Our DFT code calculated the vibrations at Γ by perturbation theory in RPBE, for the relaxed crystal."], "in_general": "The harmonic frequencies at the zone centre of the primitive cell are calculated in the ground state's own method and magnetic order, for a metal or an insulator. They leave out the longitudinal shift, anharmonicity and the rest of the zone, so they can't show that a crystal is stable. Against 15 or more crystals' measurements, r²SCAN's and HSE06's highest frequency was typically 2 or 3% off, more if soft. Our DFT code gives the force constants, or VASP the forces on displaced atoms, from which our own scripts take them. The scripts impose the crystal's symmetry and the acoustic sum rule, and find the modes."}, "notes": ["Our DFT code calculated the vibrations at Γ by perturbation theory in RPBE, for the relaxed crystal."], "values": {"lowest_optical_vibration_at_Γ_in_cm⁻¹": 84, "highest_vibration_at_Γ_without_the_longitudinal_shift_in_cm⁻¹": 525}, "structure": {"cell": {"a": 3.611, "c": 5.836}, "sites": [["In", "2b", "1/3", "2/3", 0], ["N", "2b", "1/3", "2/3", 0.3788]], "relaxed_in": "RPBE", "starting_structure": "a measured one from the Crystallography Open Database"}, "notes_on_the_results": {"notes": ["Optical vibrations at Γ in cm⁻¹, each with the element that has the largest share of its kinetic energy: 84 (×2, 92% In), 208 (100% In), 404 (89% N), 429 (×2, 89% N), 441 (×2, 92% N), 525 (100% N).", "Each element's frequency in cm⁻¹, if one of its atoms moved in every primitive cell, all in step, with the other atoms held, as a root mean square over sites and directions: In 155 and N 430. That leaves out the forces between an atom and its own copies, the nearest 3.6 Å away, so an atom that moved alone could be far faster. The root mean square of all the frequencies at Γ, with the three acoustic ones as zero, is 323 cm⁻¹."]}, "run_times": {"this_calculation": ["Our DFT code, RPBE DFPT Γ-point phonons with their ground state (4 atoms, 3,564 k-points): 34 s on 16 vCPUs (Intel Xeon)."]}}